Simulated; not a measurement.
{"material": "Pm-3n Nb₃Pt(110) on C2/m CuAl(11-2)", "family": "joints between two conductors", "design": {"substrate": "CuAl", "film": "Nb3Pt", "fit": 1}, "method": "One abrupt interface between two stoichiometric slabs in vacuum, at 0 K, with the film strained to the substrate. Indices are on the axes of each space group's standard setting. Each crystal was relaxed beforehand in r²SCAN+rVV10 in VASP. The learned potential PET-MAD ranked its faces and endings, and with D3 chose the arrangement, and but for magnetic metals and some other magnets set the film's thinning and inner displacements and each slab's far face, which DFT holds as they are. r²SCAN+rVV10 in our DFT code (PAW, 480 eV, dipole correction) relaxed up to 6 Å on each side of the interface, and the same atoms of each slab alone, for up to three pairs of endings. The values are those of the pair with the highest work of separation less the cost of its two cuts, which is the potential's less what the bare slabs gain in DFT.", "check_against_measurements": {"summary": "The works were compared with published values for 30 pairs. The 6 pairs of solid elements, whose values rest on estimated surface energies, were 0.27 J/m² off (root mean square), but the 24 of a metal on a carbide, nitride or boride, mostly measured as liquid drops and then raised by 28% (the median by which the solid metals' calculated surface energies exceed their liquids' measured surface tensions), were 1.3 J/m² too high on average, and their differences hardly beat predicting none (1.15 against 1.26 J/m²). The work functions of 41 faces, nearly all of elements, were 0.31 eV off, and 0.11 eV too low on average. Works between other compounds, and the distance, are unchecked. About a fifth of the library was added after this comparison: most of its magnets, ordered alloys and semimetals, every crystal of over 24 atoms, and those with Pr, Nd or a noble gas.", "properties": {"work of separation": {"bar": "missed, with an error in a change of 1.18 J/m², against a bar of 0.45 and 1.44 for predicting no change", "least_change_taken_as_resolved": "1.45 J/m²"}, "contact potential": {"bar": "missed, with an error in a change of 0.41 eV, against a bar of 0.30 and 0.82 for predicting no change", "least_change_taken_as_resolved": "0.45 eV"}}}, "warnings": ["Nothing tests how far the two crystals would react in time, or whether this interface could be grown. Other faces, endings or oxygen contents can give very different values."], "caution": "Some of these results are doubtful; see the notes after them.", "substrate": {"formula": "CuAl", "space_group": "C2/m", "lattice_lengths_A": [11.932, 4.062, 6.834], "face": "(11-2)", "cells_in_the_ending": 1, "outer_planes_before_relaxing": "Cu, Cu at 0.6 Å, CuAl at 1.1 Å, CuAl₂ at 1.7 Å", "on_the_relaxed_bare_face": "each element's outermost atom lies at a depth of 0.0 Å for Cu and 1.1 Å for Al", "bare_work_function_eV": 4.26}, "film": {"formula": "Nb3Pt", "space_group": "Pm-3n", "lattice_lengths_A": [5.159, 5.159, 5.159], "face": "(110)", "cells_in_the_ending": 1, "outer_planes_before_relaxing": "Nb₂, Pt₂ at 0.9 Å, Nb₂ at 1.8 Å, Nb₂ at 2.7 Å", "on_the_relaxed_bare_face": "each element's outermost atom lies at a depth of 0.0 Å for Nb and 0.9 Å for Pt", "note": "The lattice lengths are the unstrained crystal's, and the bare levels the strained film's.", "bare_work_function_eV": 3.69}, "fit": "3 cells of Nb₃Pt(110) on 2 of CuAl(11-2), with [1-11] along [132], in 107.6 Å² and 196 atoms; the film is strained by −0.3% and −4.5% in the plane and +2.9% along its normal", "values": {"work_of_separation_J_per_m2": 4.39, "shortest_distance_across_A": 2.49, "contact_potential_eV": -0.57}, "standard_errors": {}, "definitions": {"work_of_separation_J_per_m2": "The energy to part the interface into two relaxed slabs, with the film still strained.", "shortest_distance_across_A": "The shortest distance between an atom of the substrate and one of the film.", "contact_potential_eV": "The film's work function less the substrate's, on the bare faces that join."}, "search": ["the learned potential PET-MAD, with D3's dispersion, relaxed 72 placings of 9 pairs of endings, and has a work of separation of 4.77 J/m² for this one", "CuAl ends, before relaxing and in one cell of its face, in Cu, Cu at 0.6 Å, CuAl at 1.1 Å, CuAl₂ at 1.7 Å", "Nb₃Pt ends, before relaxing and in one cell of its face, in Nb₂, Pt₂ at 0.9 Å, Nb₂ at 1.8 Å, Nb₂ at 2.7 Å"], "other_endings": ["in the same DFT with CuAl ending in CuAl, CuAl₂ at 0.6 Å, CuAl at 0.9 Å, CuAl at 1.4 Å and Nb₃Pt ending in Nb₂, Nb₂ at 0.9 Å, Pt₂ at 1.8 Å, Nb₂ at 2.7 Å, which ranks 0.14 J/m² behind: contact potential −0.25 eV and work of separation 4.08 J/m², with a bare work function of 4.41 eV for CuAl, a bare work function of 4.16 eV for Nb₃Pt and Nb–Al nearest across (its joined cell's furthest atom, of Cu, moved 2.45 Å; less sure, for a rearranged joined cell)", "in the same DFT with CuAl ending in CuAl, CuAl₂ at 0.6 Å, CuAl at 0.9 Å, CuAl at 1.4 Å and Nb₃Pt ending in Pt₂, Nb₂ at 0.9 Å, Nb₂ at 1.8 Å, Nb₂ at 2.7 Å, which ranks 0.25 J/m² behind: contact potential +0.49 eV and work of separation 3.97 J/m², with a bare work function of 4.41 eV for CuAl, a bare work function of 4.90 eV for Nb₃Pt and Pt–Al nearest across (its joined cell's furthest atom, of Cu, moved 2.28 Å; less sure, for a rearranged joined cell and the start of a reaction or of mixing)"], "bonding": "shortest distance across 2.49 Å (Pt–Al, the film's atom first); contacts within 1.17 times their covalent radii and 0.7 Å of both atoms' shortest: Pt–Al 9.3 per nm² at 2.49–2.72 Å, Nb–Cu 26.0 per nm² at 2.56–3.34 Å, Pt–Cu 7.4 per nm² at 2.61–2.77 Å, Nb–Al 26.0 per nm² at 2.65–3.07 Å", "structure": {"cell_A": [[0.01, 8.536, 0.0], [-12.604, 0.0, 0.0], [0.0, 0.0, 40.32]], "symbols": "Al Al Cu Al Cu Al Al Cu Cu Cu Al Al Cu Al Cu Al Al Cu Cu Cu Al Al Cu Al Cu Al Al Cu Cu Cu Al Al Cu Al Cu Al Al Cu Cu Cu Al Al Cu Al Cu Al Al Cu Cu Cu Al Al Cu Al Cu Al Al Cu Cu Cu Al Al Cu Al Cu Al Al Cu Cu Cu Al Al Cu Al Cu Al Al Cu Cu Cu Al Al Cu Al Cu Al Al Cu Cu Cu Al Al Cu Al Cu Al Al Cu Cu Cu Nb Nb Nb Nb Pt Pt Nb Nb Nb Nb Nb Nb Pt Pt Nb Nb Nb Nb Nb Nb Pt Pt Nb Nb Nb Nb Nb Nb Pt Pt Nb Nb Nb Nb Nb Nb Pt Pt Nb Nb Nb Nb Nb Nb Pt Pt Nb Nb Nb Nb Nb Nb Pt Pt Nb Nb Nb Nb Nb Nb Pt Pt Nb Nb Nb Nb Nb Nb Pt Pt Nb Nb Nb Nb Nb Nb Pt Pt Nb Nb Nb Nb Nb Nb Pt Pt Nb Nb Nb Nb Nb Nb Pt Pt Nb Nb", "substrate_atoms": 100, "positions_from_the_learned_potential_A": [[-5.02, 7.46, 7.36], [-4.77, 3.22, 7.57], [-3.1, 5.82, 7.27], [-2.57, 8.33, 7.16], [-2.44, 2.22, 7.67], [-1.04, 4.3, 7.66], [-0.26, 1.06, 7.97], [-0.98, 6.8, 8.13], [-5.27, 5.37, 8.63], [-3.16, 4.15, 9.21], [-4.08, 1.1, 9.1], [-3.21, 6.62, 9.6], [-1.82, 0.14, 9.74], [-1.48, 2.64, 9.95], [-0.99, 5.14, 10.13], [-5.93, 7.29, 10.17], [-5.15, 3.7, 10.55], [-5.98, 1.23, 10.65], [-3.91, 8.35, 11.23], [-1.88, 6.98, 11.72], [-2.68, 4.46, 11.76], [-1.9, 0.92, 12.14], [-0.54, 3.05, 12.26], [-0.11, 5.56, 12.42], [-5.98, 8.07, 12.59], [-4.63, 1.66, 12.71], [-3.85, 6.66, 13.1], [-4.63, 4.14, 13.13], [-2.57, 2.78, 13.66], [-0.45, 1.31, 14.14], [-1.24, 7.18, 14.27], [-0.52, 3.79, 14.64], [-5.5, 6.0, 14.76], [-5.12, 8.46, 14.92], [-4.63, 2.41, 15.04], [-3.31, 4.74, 15.01], [-2.65, 0.82, 15.14], [-3.26, 7.08, 15.64], [-1.4, 5.5, 16.22], [-5.31, 4.2, 16.66], [-11.58, 1.75, 17.9], [-5.16, 6.88, 17.06], [-3.09, 0.76, 17.69], [-2.96, 2.96, 16.8], [-3.38, 5.1, 17.72], [-1.23, 5.72, 18.83], [-11.59, 4.28, 19.13], [-0.87, 1.65, 16.58], [-5.37, 0.06, 18.82], [-3.25, 7.2, 18.87], [-11.33, 7.46, 7.36], [-11.07, 3.22, 7.57], [-9.41, 5.82, 7.27], [-8.88, 8.33, 7.16], [-8.75, 2.22, 7.67], [-7.34, 4.3, 7.66], [-6.56, 1.06, 7.97], [-7.28, 6.8, 8.13], [-11.57, 5.37, 8.63], [-9.46, 4.15, 9.21], [-10.38, 1.1, 9.1], [-9.51, 6.62, 9.6], [-8.12, 0.14, 9.74], [-7.79, 2.64, 9.95], [-7.29, 5.14, 10.13], [-12.23, 7.29, 10.17], [-11.45, 3.7, 10.55], [-12.28, 1.23, 10.65], [-10.22, 8.35, 11.23], [-8.18, 6.98, 11.72], [-8.98, 4.46, 11.76], [-8.2, 0.92, 12.14], [-6.84, 3.05, 12.26], [-6.41, 5.56, 12.42], [-12.28, 8.07, 12.59], [-10.93, 1.66, 12.71], [-10.15, 6.66, 13.1], [-10.94, 4.14, 13.13], [-8.89, 2.8, 13.62], [-6.89, 1.37, 14.31], [-7.66, 7.18, 14.35], [-6.74, 3.88, 14.63], [-11.71, 5.86, 15.13], [-11.65, 8.47, 15.63], [-10.95, 2.49, 15.36], [-9.36, 4.86, 14.9], [-9.21, 0.7, 14.82], [-9.55, 7.09, 16.23], [-7.48, 5.62, 16.46], [-12.5, 3.89, 16.97], [-6.09, 1.56, 16.85], [-11.52, 6.65, 17.71], [-8.41, 2.87, 16.06], [-9.44, 2.79, 19.03], [-10.06, 4.42, 17.14], [-7.62, 7.69, 17.91], [-7.22, 3.75, 18.02], [-7.44, 1.42, 18.9], [-1.18, 7.75, 16.88], [-9.34, 0.99, 17.18], [-3.23, 7.12, 33.16], [-5.33, 0.01, 33.16], [-2.69, 1.46, 32.45], [-12.17, 1.41, 32.45], [-1.08, 7.9, 31.56], [-5.36, 6.35, 31.55], [-3.73, 0.04, 30.59], [-2.72, 5.67, 30.59], [-1.12, 1.44, 29.64], [-3.22, 2.85, 29.65], [-4.8, 7.13, 28.75], [-1.64, 7.13, 28.74], [-3.22, 4.99, 27.79], [-3.23, 0.72, 27.79], [-1.64, 2.86, 26.85], [-0.61, 0.01, 26.84], [-3.22, 7.13, 25.92], [-5.33, 0.01, 25.92], [-2.7, 1.44, 24.99], [-12.15, 1.44, 24.99], [-1.12, 7.85, 24.06], [-5.32, 6.4, 24.05], [-3.77, 0.0, 23.11], [-2.69, 5.72, 23.11], [-1.14, 1.44, 22.09], [-3.23, 2.87, 22.11], [-4.78, 7.15, 21.22], [-1.67, 7.16, 21.28], [-3.23, 4.98, 20.34], [-3.25, 0.79, 20.33], [-1.55, 2.86, 19.13], [-0.67, 0.08, 19.31], [-7.44, 1.43, 33.16], [-9.53, 2.86, 33.16], [-6.89, 4.3, 32.45], [-3.76, 4.26, 32.45], [-5.29, 2.21, 31.56], [-9.57, 0.66, 31.55], [-7.93, 2.89, 30.59], [-6.92, 8.52, 30.59], [-5.32, 4.28, 29.64], [-7.42, 5.7, 29.65], [-9.01, 1.44, 28.75], [-5.85, 1.44, 28.74], [-7.42, 7.84, 27.79], [-7.42, 3.57, 27.79], [-5.84, 5.71, 26.85], [-4.81, 2.86, 26.84], [-7.43, 1.44, 25.92], [-9.53, 2.86, 25.92], [-6.9, 4.28, 24.99], [-3.74, 4.29, 24.99], [-5.3, 2.18, 24.05], [-9.54, 0.7, 24.08], [-7.95, 2.83, 23.16], [-6.86, 0.05, 23.14], [-5.3, 4.29, 22.11], [-7.4, 5.71, 22.17], [-8.99, 1.36, 21.39], [-5.85, 1.47, 21.23], [-7.38, 7.8, 20.44], [-7.44, 3.57, 20.45], [-5.85, 5.67, 19.3], [-4.68, 2.85, 19.14], [-11.63, 4.28, 33.16], [-1.12, 5.71, 33.16], [-11.09, 7.15, 32.45], [-7.96, 7.1, 32.45], [-9.49, 5.06, 31.56], [-1.17, 3.51, 31.55], [-12.12, 5.73, 30.59], [-11.13, 2.83, 30.59], [-9.52, 7.13, 29.64], [-11.63, 0.01, 29.65], [-0.6, 4.28, 28.75], [-10.05, 4.29, 28.74], [-11.63, 2.15, 27.79], [-11.62, 6.42, 27.79], [-10.05, 0.02, 26.85], [-9.0, 5.7, 26.84], [-11.63, 4.28, 25.92], [-1.12, 5.7, 25.92], [-11.1, 7.13, 24.99], [-7.94, 7.13, 24.99], [-9.51, 5.0, 24.09], [-1.14, 3.55, 24.07], [-12.16, 5.7, 23.11], [-11.11, 2.87, 23.14], [-9.54, 7.09, 22.12], [-11.64, 8.53, 22.19], [-0.66, 4.24, 21.33], [-10.01, 4.34, 21.38], [-11.57, 2.12, 20.43], [-11.71, 6.45, 20.34], [-10.01, 8.44, 19.41], [-9.05, 5.72, 19.22]], "relaxed_positions_A": [[-5.02, 7.46, 7.36], [-4.77, 3.22, 7.57], [-3.1, 5.82, 7.27], [-2.57, 8.33, 7.16], [-2.44, 2.22, 7.67], [-1.04, 4.3, 7.66], [-0.26, 1.06, 7.97], [-0.98, 6.8, 8.13], [-5.27, 5.37, 8.63], [-3.16, 4.15, 9.21], [-4.08, 1.1, 9.1], [-3.21, 6.62, 9.6], [-1.82, 0.14, 9.74], [-1.48, 2.64, 9.95], [-0.99, 5.14, 10.13], [-5.93, 7.29, 10.17], [-5.15, 3.7, 10.55], [-5.98, 1.23, 10.65], [-3.91, 8.35, 11.23], [-1.88, 6.98, 11.72], [-2.68, 4.46, 11.76], [-1.9, 0.92, 12.14], [-0.54, 3.05, 12.26], [-0.11, 5.56, 12.42], [-5.98, 8.07, 12.59], [-4.63, 1.66, 12.71], [-3.85, 6.66, 13.1], [-4.63, 4.14, 13.13], [-2.57, 2.75, 13.68], [-0.43, 1.3, 14.19], [-1.21, 7.18, 14.32], [-0.53, 3.79, 14.67], [-5.52, 6.01, 14.8], [-5.13, 8.46, 14.96], [-4.63, 2.43, 15.05], [-3.34, 4.72, 15.04], [-2.64, 0.81, 15.24], [-3.27, 7.05, 15.63], [-1.42, 5.47, 16.26], [-5.33, 4.2, 16.71], [-11.59, 1.82, 18.0], [-5.16, 6.88, 17.12], [-3.07, 0.79, 17.83], [-3.01, 2.96, 16.88], [-3.4, 5.11, 17.81], [-1.24, 5.75, 18.89], [-11.59, 4.29, 19.18], [-0.88, 1.67, 16.65], [-5.38, 0.08, 18.9], [-3.26, 7.21, 18.95], [-11.33, 7.46, 7.36], [-11.07, 3.22, 7.57], [-9.41, 5.82, 7.27], [-8.88, 8.33, 7.16], [-8.75, 2.22, 7.67], [-7.34, 4.3, 7.66], [-6.56, 1.06, 7.97], [-7.28, 6.8, 8.13], [-11.57, 5.37, 8.63], [-9.46, 4.15, 9.21], [-10.38, 1.1, 9.1], [-9.51, 6.62, 9.6], [-8.12, 0.14, 9.74], [-7.79, 2.64, 9.95], [-7.29, 5.14, 10.13], [-12.23, 7.29, 10.17], [-11.45, 3.7, 10.55], [-12.28, 1.23, 10.65], [-10.22, 8.35, 11.23], [-8.18, 6.98, 11.72], [-8.98, 4.46, 11.76], [-8.2, 0.92, 12.14], [-6.84, 3.05, 12.26], [-6.41, 5.56, 12.42], [-12.28, 8.07, 12.59], [-10.93, 1.66, 12.71], [-10.15, 6.66, 13.1], [-10.94, 4.14, 13.13], [-8.89, 2.8, 13.62], [-6.89, 1.38, 14.3], [-7.68, 7.19, 14.36], [-6.73, 3.89, 14.64], [-11.71, 5.85, 15.22], [-11.66, 8.52, 15.8], [-10.94, 2.54, 15.39], [-9.39, 4.85, 14.93], [-9.2, 0.73, 14.88], [-9.56, 7.1, 16.21], [-7.51, 5.63, 16.49], [-12.48, 3.93, 17.02], [-6.07, 1.59, 16.91], [-11.51, 6.64, 17.78], [-8.37, 2.88, 16.08], [-9.44, 2.8, 19.11], [-10.01, 4.43, 17.21], [-7.66, 7.69, 17.95], [-7.24, 3.79, 18.08], [-7.44, 1.42, 18.97], [-1.25, 7.74, 16.98], [-9.35, 1.04, 17.25], [-3.22, 7.13, 33.25], [-5.32, 0.02, 33.25], [-2.68, 1.47, 32.55], [-12.16, 1.42, 32.54], [-1.07, 7.91, 31.65], [-5.35, 6.36, 31.65], [-3.72, 0.05, 30.68], [-2.71, 5.68, 30.68], [-1.11, 1.44, 29.73], [-3.21, 2.86, 29.74], [-4.79, 7.14, 28.84], [-1.63, 7.14, 28.84], [-3.21, 5.0, 27.89], [-3.22, 0.73, 27.89], [-1.63, 2.87, 26.94], [-0.6, 0.02, 26.94], [-3.21, 7.14, 26.01], [-5.32, 0.02, 26.01], [-2.69, 1.44, 25.08], [-12.14, 1.45, 25.08], [-1.12, 7.86, 24.14], [-5.32, 6.42, 24.11], [-3.75, 0.01, 23.19], [-2.68, 5.73, 23.2], [-1.13, 1.44, 22.2], [-3.22, 2.89, 22.2], [-4.78, 7.17, 21.3], [-1.64, 7.17, 21.35], [-3.24, 5.0, 20.45], [-3.21, 0.81, 20.45], [-1.53, 2.9, 19.18], [-0.63, 0.09, 19.37], [-7.42, 1.44, 33.25], [-9.52, 2.87, 33.25], [-6.88, 4.31, 32.55], [-3.75, 4.27, 32.54], [-5.28, 2.22, 31.65], [-9.56, 0.67, 31.65], [-7.92, 2.9, 30.68], [-6.91, 8.53, 30.68], [-5.31, 4.29, 29.73], [-7.41, 5.71, 29.74], [-9.0, 1.45, 28.84], [-5.84, 1.45, 28.84], [-7.41, 7.85, 27.89], [-7.41, 3.58, 27.89], [-5.83, 5.72, 26.94], [-4.8, 2.87, 26.94], [-7.42, 1.45, 26.01], [-9.52, 2.87, 26.01], [-6.89, 4.29, 25.08], [-3.73, 4.3, 25.08], [-5.28, 2.18, 24.11], [-9.53, 0.71, 24.16], [-7.95, 2.86, 23.25], [-6.88, 0.07, 23.22], [-5.3, 4.3, 22.2], [-7.4, 5.72, 22.26], [-8.98, 1.37, 21.45], [-5.83, 1.47, 21.3], [-7.4, 7.8, 20.52], [-7.42, 3.57, 20.55], [-5.85, 5.7, 19.39], [-4.7, 2.84, 19.24], [-11.62, 4.29, 33.25], [-1.11, 5.71, 33.25], [-11.08, 7.16, 32.55], [-7.95, 7.11, 32.54], [-9.47, 5.07, 31.65], [-1.16, 3.52, 31.65], [-12.11, 5.74, 30.68], [-11.12, 2.84, 30.68], [-9.51, 7.13, 29.73], [-11.62, 0.02, 29.74], [-0.59, 4.29, 28.84], [-10.04, 4.3, 28.84], [-11.62, 2.16, 27.89], [-11.61, 6.42, 27.89], [-10.04, 0.03, 26.94], [-8.99, 5.71, 26.94], [-11.62, 4.29, 26.01], [-1.11, 5.71, 26.01], [-11.09, 7.14, 25.08], [-7.93, 7.14, 25.08], [-9.5, 5.01, 24.2], [-1.13, 3.57, 24.16], [-12.13, 5.7, 23.19], [-11.1, 2.88, 23.24], [-9.55, 7.1, 22.21], [-11.64, 8.54, 22.27], [-0.66, 4.26, 21.4], [-10.0, 4.36, 21.46], [-11.58, 2.15, 20.55], [-11.7, 6.44, 20.42], [-10.03, 8.48, 19.46], [-9.04, 5.69, 19.31]], "largest_force_eV_per_A": 0.05}, "notes_on_the_results": {"warnings": ["The joined cell has rearranged, moving an atom of Cu in CuAl by 3.6 Å, and another search could end elsewhere.", "The crystals have begun to react or mix, and the values include that. These atoms have lost at least half of their shortest bonds to their own crystal, and are bonded to the other: 1 Al of CuAl (from Cu to Pt).", "In the joined cell, through much of the slab of CuAl, some distances between neighbours have changed by about 0.6 Å beyond any strain, so it may no longer have the structure that is named."]}, "run_times": ["structure search with the learned potential PET-MAD and D3 (196 atoms): 943 s on 16 vCPUs (AMD EPYC).", "r²SCAN+rVV10 relaxation of a slab in our DFT code, 8 runs (96 to 196 atoms): 115 to 1,525 s each on 16 vCPUs (AMD EPYC, Intel Xeon).", "r²SCAN+rVV10 single point of a slab in our DFT code, 3 runs (196 atoms): 282 to 704 s each on 60 vCPUs (AMD EPYC, Intel Xeon).", "r²SCAN+rVV10 single point of a slab in our DFT code, 5 runs (96 to 100 atoms): 104 to 321 s each on 16 vCPUs (Intel Xeon)."]}